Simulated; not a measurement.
{"formula": "Mg8Zn3Ga2", "space_group": "Cmmm", "property": "relaxed structure and formation energy", "method": {"name": "r²SCAN", "program": "dft", "known_error": "On alloys and other crystals with few anions or none in our tests, it missed measured formation enthalpies by 0.05 eV per atom and volumes by 1.5% on average. Its competing phases and elements may have used any of our builds. Put on one zero, their energies agreed within 0.13 meV per atom in nine of ten, but about one magnetic run in fifty ended in another state."}, "notes": ["A learned potential took the relaxation's first steps, and DFT finished it. No distortion of lower symmetry was looked for, except any that an order of spins or orbitals brings, so the crystal may be unstable against one.", "The hull is built from a list of measured and predicted phases of these elements, in the same method. Most of those were relaxed by a learned potential and then loosely by DFT, which in a few left the potential's cell as it was.", "The states at the Fermi level are averaged over about 0.1 eV.", "A label such as Mg1 counts that element's sites, in the structure's order.", "The formation energy is relative to hcp Mg, hcp Zn and α-Ga.", "Our list of phases has no other structure of this formula, so none was compared."], "structure": {"cell": {"a": 9.034, "b": 13.281, "c": 4.482}, "sites": [["Mg", "4i", 0, 0.1192, 0], ["Mg", "4i", 0, 0.3597, 0], ["Mg", "8q", 0.2485, 0.3694, 0.5], ["Zn", "2c", 0.5, 0, 0.5], ["Zn", "4g", 0.2674, 0, 0], ["Ga", "4j", 0, 0.242, 0.5]], "relaxed_in": "r²SCAN", "before_relaxation": {"source": "a calculated one from the Alexandria database", "space_group": "Cmmm", "cell": {"a": 9.067, "b": 13.521, "c": 4.502}, "sites": [["Mg", "4i", 0, 0.118, 0], ["Mg", "4i", 0, 0.3586, 0], ["Mg", "8q", 0.2488, 0.3705, 0.5], ["Zn", "2c", 0.5, 0, 0.5], ["Zn", "4g", 0.2686, 0, 0], ["Ga", "4j", 0, 0.2418, 0.5]]}}, "values": {"formation_energy_eV_per_atom": -0.056, "energy_above_hull_meV_per_atom": 78, "cohesive_energy_eV_per_atom": 1.89, "band_gap_eV": 0.0, "states_at_fermi_level_per_eV_per_atom": 0.35, "unenhanced_sommerfeld_coefficient_mJ_per_K2_per_mol_of_atoms": 0.82, "density_g_per_cm3": 3.27, "volume_Å3_per_atom": 20.68, "magnetic_order": "none", "dimensions_of_bonding": 3, "is_polar": false, "nearest_neighbours_Å": {"Mg–Ga": 2.71, "Mg–Zn": 2.81}, "neighbours": {"Mg1": "2 Ga at 2.77 Å, 2 Zn at 2.89 Å and 6 Mg (1 at 3.17 and 5 at 3.19 Å)", "Mg2": "2 Ga at 2.73 Å, 4 Zn (2 at 2.81 and 2 at 2.91 Å) and 5 Mg (4 at 3.17 and 1 at 3.19 Å)", "Mg3": "2 Ga at 2.71 and 2.81 Å, 3 Zn at 2.84 Å and 6 Mg (3 at 3.17, 2 at 3.19 and 1 at 3.47 Å)", "Zn1": "8 Mg (4 at 2.84 and 4 at 2.91 Å) and 4 Zn at 3.07 Å", "Zn2": "8 Mg (2 at 2.81, 4 at 2.84 and 2 at 2.89 Å) and 2 Zn at 3.07 Å", "Ga": "8 Mg at 2.71 to 2.81 Å [cube]"}, "shortest_distances_of_other_pairs_Å": {"Zn–Ga": 3.43}, "lowest_mixture_of_other_formulas": [{"formula": "Mg5Ga2", "space_group": "Ibam", "share_of_atoms": 0.538, "formation_energy_eV_per_atom": -0.142, "structure_is_from": "the Materials Project"}, {"formula": "MgZn2", "space_group": "P6_3/mmc", "share_of_atoms": 0.346, "formation_energy_eV_per_atom": -0.165, "structure_is_from": "the Materials Project"}, {"formula": "Mg", "share_of_atoms": 0.115}], "energy_above_that_mixture_meV_per_atom": 78}, "notes_on_the_results": {"notes": ["No moments survive from a start with parallel spins."]}, "run_times": {"relaxation_and_ground_state": ["The learned potential PET-MAD, first guess at the structure, which DFT may not use (13 atoms): 10 s on 4 vCPUs (Intel Xeon).", "r²SCAN single point, 3 runs (13 atoms): from 13 s (120 k-points, light settings) to 21 s (120 k-points, spin-polarised, light settings) on 4 vCPUs (AMD EPYC), summing to 50 s.", "r²SCAN single point (13 atoms, 336 k-points): 9 s on 16 vCPUs (AMD EPYC).", "r²SCAN relaxation, 2 runs (13 atoms): 11 s (144 k-points, 6 steps) and 19 s (336 k-points, 5 steps) on 16 vCPUs (AMD EPYC).", "r²SCAN single point with band energies (13 atoms, 180 k-points, bands at 139 k-points): 11 s on 16 vCPUs (AMD EPYC).", "Together these used 17 vCPU-minutes."]}}